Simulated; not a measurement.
{"formula": "Cr3Mn3Ni16Si7", "space_group": "R3m", "property": "Bader charges", "method": {"name": "r²SCAN, with Bader's analysis of the density", "program": "our DFT code", "known_error": "In our tests on over 100 crystals, our DFT code's and VASP's mean charges of an element differed by 0.01 e in the median, and by about 0.3 e at most, in perchlorates, where our DFT code's match a calculation with all the electrons."}, "notes": ["Sites are numbered by element in the order of the structure's list, and are given only where an element's atoms differ by 0.05 e or more.", "A range is over the atoms of one site, which the magnetic order or its distortion makes unlike.", "A Bader charge is not an oxidation state: in a salt it's usually smaller, and in an alloy it also counts how the atoms share the space.", "Our own script averages the atoms' charges, and gives any maximum of the density on a bond between two like atoms of a non-metal or metalloid to those atoms.", "Electrons between the atoms, as in an electride, count as an atom's unless the density has a maximum there.", "The remaining notes are on the crystal's structure and ground state.", "r²SCAN can give a metal moments that are too large, or that the real one lacks, and can choose the wrong order."], "caution": "The crystal's structure or ground state is in some doubt; see the notes after the results.", "values": {"mean_charges_e": {"Cr": 0.83, "Mn": 0.81, "Ni": -0.48, "Si": 0.4}, "charges_of_unlike_sites_e": {"Cr": {"from": 0.8, "to": 0.85}, "Ni1": -0.67, "Ni2": -0.34, "Ni3": -0.3, "Ni4": -0.62, "Ni5": -0.66, "Ni6": -0.32, "Ni7": -0.31, "Ni8": -0.64, "Si1": 0.63, "Si2": 0.36, "Si3": 0.36}, "mean_basin_volumes_Å3": {"Cr": 11.9, "Mn": 11.8, "Ni": 11.8, "Si": 10.9}}, "structure": {"cell": {"a": 7.806, "c": 19.119}, "sites": [["Cr", "9b", 0.1282, 0.8718, 0], ["Mn", "9b", 0.2023, 0.7977, 0.5374], ["Ni", "3a", 0, 0, 0.1043], ["Ni", "3a", 0, 0, 0.3172], ["Ni", "3a", 0, 0, 0.5522], ["Ni", "3a", 0, 0, 0.7698], ["Ni", "9b", 0.1087, 0.8913, 0.6571], ["Ni", "9b", 0.157, 0.843, 0.3961], ["Ni", "9b", 0.1769, 0.8231, 0.1411], ["Ni", "9b", 0.2221, 0.7779, 0.8787], ["Si", "3a", 0, 0, 0.4346], ["Si", "9b", 0.1654, 0.8346, 0.269], ["Si", "9b", 0.1674, 0.8326, 0.767]], "relaxed_in": "r²SCAN", "starting_structure": "a calculated one from the Materials Project"}, "ground_state": {"method": "r²SCAN", "program": "our DFT code", "energy_above_hull_meV_per_atom": 0, "magnetic_order": "ferrimagnetic"}, "notes_on_the_results": {"notes": ["The remaining notes are on the crystal's structure and ground state.", "A non-collinear magnetic order, of which none was calculated, is likely to be lower.", "In its magnetic order, a distortion shifts atoms by up to 0.07 Å, which is averaged out in the structure that is given."]}, "run_times": {"this_property": ["Our DFT code, r²SCAN single point with Bader charges (29 atoms, 400 k-points, spin-polarised): 33 min on 16 vCPUs (Intel Xeon)."]}}